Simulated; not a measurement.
{"formula": "Cu11V6O26", "space_group": "P-1", "property": "orbital make-up of the electronic states", "method": {"name": "r²SCAN, with Löwdin's projections of the states", "program": "our DFT code", "known_error": "In our tests on 61 crystals, our DFT code and VASP agreed within 0.05 eV on a centre and 1 point on a share nine times in ten, but another choice of orbitals often changes a share by 10 to 60% of itself, and typically moves a centre by 0.1 eV, or by 0.3 for an early metal's d and 0.7 for a metal's p."}, "notes": ["Our DFT code projects the states on free atoms' orbitals, made orthogonal by Löwdin's method, and our own script averages over energy, so counts and shares are approximate.", "A shell's centre is the mean energy of the middle 80% of its filled states, over all its element's atoms, and its marks are the means around their 10% and 90% points. Its count includes its share of the bonds, so a formally empty shell has one too.", "What a shell has below the lowest energy that is counted, as in the 2s bands of N, O and F, is left out, so its count can be short.", "Energies are from the valence-band top, and states are counted down to −12 eV. A shell may have gaps between its marks, so its centre is a mean and needn't be a level. Weight in a distant band can pull a mark far out, and the centre too.", "The shares of the highest filled and the lowest empty state are means over any states that are degenerate with them. Those within 0.3 eV can differ, since a flatter band nearby can outweigh that state.", "The rest of the states lies in shells that aren't named, such as most elements' outer s, or in no orbital, as between the atoms. Most metals' empty p shells aren't projected on, so their neighbours' counts and shares take in part of that weight.", "The remaining notes are on the crystal's structure and ground state.", "r²SCAN can choose the wrong magnetic order, or give one to a crystal that really has none."], "caution": "The crystal's structure or ground state is in some doubt; see the notes after the results.", "structure": {"cell": {"a": 8.044, "b": 8.132, "c": 8.206, "alpha": 106.15, "beta": 107.28, "gamma": 91.01}, "sites": [["Cu", "1a", 0, 0, 0], ["Cu", "2i", 0.1327, 0.7888, 0.2569], ["Cu", "2i", 0.1366, 0.3757, 0.1444], ["Cu", "2i", 0.279, 0.5796, 0.5094], ["Cu", "2i", 0.2796, 0.1625, 0.8571], ["Cu", "2i", 0.4962, 0.2951, 0.6623], ["V", "2i", 0.0775, 0.1908, 0.4385], ["V", "2i", 0.2671, 0.5882, 0.9362], ["V", "2i", 0.4328, 0.0946, 0.2456], ["O", "2i", 0.0249, 1.0039, 0.2494], ["O", "2i", 0.0901, 0.7869, 0.4778], ["O", "2i", 0.1109, 0.3685, 0.3704], ["O", "2i", 0.1142, 0.7271, 0.9933], ["O", "2i", 0.1809, 0.3799, 0.9272], ["O", "2i", 0.2405, 0.1223, 0.0731], ["O", "2i", 0.2603, 0.1851, 0.6112], ["O", "2i", 0.2685, 0.5963, 0.2789], ["O", "2i", 0.284, 0.5727, 0.7359], ["O", "2i", 0.3754, 0.946, 0.3247], ["O", "2i", 0.3924, 0.9595, 0.8196], ["O", "2i", 0.4683, 0.6657, 0.0886], ["O", "2i", 0.4901, 0.2898, 0.4233]], "relaxed_in": "r²SCAN", "starting_structure": "a measured one from the Crystallography Open Database"}, "values": {"filled_shells": {"Cu 3d": {"electrons_per_atom": 9.2, "centre_eV": -2.1, "lower_mark_eV": -4.9, "upper_mark_eV": -0.6}, "V 3d": {"electrons_per_atom": 3.0, "centre_eV": -3.97, "lower_mark_eV": -5.8, "upper_mark_eV": -1.2}, "O 2p": {"electrons_per_atom": 4.9, "centre_eV": -3.54, "lower_mark_eV": -5.7, "upper_mark_eV": -0.9}}, "shares_within_0.3_eV_of_the_valence_band_top_percent": {"Cu 3d": 51, "O 2p": 41, "V 3d": 4, "the rest": 4}, "shares_within_0.3_eV_of_the_conduction_band_bottom_percent": {"Cu 3d": 57, "O 2p": 26, "V 3d": 12, "the rest": 6}, "shares_of_the_highest_filled_state_percent": {"O 2p": 47, "Cu 3d": 46, "V 3d": 3, "the rest": 3}, "shares_of_the_lowest_empty_state_percent": {"Cu 3d": 59, "O 2p": 22, "V 3d": 13, "the rest": 6}}, "ground_state": {"method": "r²SCAN", "program": "our DFT code", "energy_above_hull_meV_per_atom": 10, "magnetic_order": "antiferromagnetic"}, "notes_on_the_results": {"notes": ["The remaining notes are on the crystal's structure and ground state.", "In rougher runs, whose k-points may differ, another magnetic order has nearly the lowest one's energy, and a gap in r²SCAN that is about 0.3 eV narrower.", "Without a U, the gap in r²SCAN of a compound with moments on an open d shell can be several times too narrow."]}, "run_times": {"this_property": ["Our DFT code, r²SCAN single point with density of states (86 atoms, 36 k-points, 240-point k-mesh for the density of states, spin-polarised): 26 min on 16 vCPUs (Intel Xeon)."]}}